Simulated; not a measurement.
{"formula": "La5YCu6", "space_group": "Immm", "property": "relaxed structure and formation energy", "method": {"name": "r²SCAN", "program": "dft", "known_error": "On alloys and other crystals with few anions or none in our tests, it missed measured formation enthalpies by 0.05 eV per atom and volumes by 1.5% on average. Its competing phases and elements may have used any of our builds. Put on one zero, their energies agreed within 0.13 meV per atom in nine of ten, but about one magnetic run in fifty ended in another state."}, "notes": ["A learned potential took the relaxation's first steps, and DFT finished it. No distortion of lower symmetry was looked for, except any that an order of spins or orbitals brings, so the crystal may be unstable against one.", "The hull is built from a list of measured and predicted phases of these elements, in the same method. Most of those were relaxed by a learned potential and then loosely by DFT, which in a few left the potential's cell as it was.", "In our tests the cohesive energies of 22 transition metals missed by 0.4 eV per atom on average, and a compound carries its elements' errors in proportion.", "The states at the Fermi level are averaged over about 0.1 eV.", "A label such as La1 counts that element's sites, in the structure's order.", "The formation energy is relative to double hcp La, hcp Y (ferromagnetic in r²SCAN, unlike the real metal; the moments lower that metal by about 40 meV per Y atom) and fcc Cu.", "Our list of phases has no other structure of this formula, so none was compared."], "structure": {"cell": {"a": 5.103, "b": 7.232, "c": 15.374}, "sites": [["La", "2a", 0, 0, 0], ["La", "4i", 0, 0, 0.3297], ["La", "4j", 0.5, 0, 0.1642], ["Y", "2d", 0.5, 0, 0.5], ["Cu", "4h", 0, 0.2207, 0.5], ["Cu", "8l", 0, 0.2655, 0.1597]], "relaxed_in": "r²SCAN", "before_relaxation": {"source": "a calculated one from the Alexandria database", "space_group": "Immm", "cell": {"a": 5.139, "b": 7.224, "c": 15.421}, "sites": [["La", "2a", 0, 0, 0], ["La", "4i", 0, 0, 0.3304], ["La", "4j", 0.5, 0, 0.1646], ["Y", "2d", 0.5, 0, 0.5], ["Cu", "4h", 0, 0.2245, 0.5], ["Cu", "8l", 0, 0.2616, 0.1603]]}}, "values": {"formation_energy_eV_per_atom": -0.126, "energy_above_hull_meV_per_atom": 50, "cohesive_energy_eV_per_atom": 4.05, "band_gap_eV": 0.0, "states_at_fermi_level_per_eV_per_atom": 0.7, "unenhanced_sommerfeld_coefficient_mJ_per_K2_per_mol_of_atoms": 1.65, "density_g_per_cm3": 6.82, "volume_Å3_per_atom": 23.64, "magnetic_order": "none", "dimensions_of_bonding": 3, "is_polar": false, "nearest_neighbours_Å": {"Y–Cu": 2.98, "La–Cu": 3.07}, "neighbours": {"La1": "8 Cu (4 at 3.12 and 4 at 3.25 Å), 4 La at 3.59 Å and 2 Y at 3.62 Å", "La2": "8 Cu (6 at 3.07 and 2 at 3.24 Å), 4 La (2 at 3.60 and 2 at 3.62 Å) and 2 Y at 3.66 Å", "La3": "8 Cu (6 at 3.19 and 2 at 3.23 Å) and 6 La (2 at 3.59, 2 at 3.60 and 2 at 3.62 Å)", "Y": "8 Cu (4 at 2.98 and 4 at 3.01 Å) and 6 La (2 at 3.62 and 4 at 3.66 Å)", "Cu1": "2 Y at 3.01 Å, 6 La (2 at 3.07, 2 at 3.23 and 2 at 3.25 Å) and 1 Cu at 3.19 Å", "Cu2": "1 Y at 2.98 Å, 7 La at 3.07 to 3.24 Å and 1 Cu at 3.39 Å"}, "lowest_mixture_of_other_formulas": [{"formula": "LaCu", "space_group": "Pnma", "share_of_atoms": 0.833, "formation_energy_eV_per_atom": -0.162, "structure_is_from": "the Materials Project"}, {"formula": "YCu", "space_group": "Pnma", "share_of_atoms": 0.167, "formation_energy_eV_per_atom": -0.242, "structure_is_from": "the Materials Project"}], "energy_above_that_mixture_meV_per_atom": 50}, "notes_on_the_results": {"notes": ["No lower state came from starting with parallel or opposed spins."]}, "run_times": {"relaxation_and_ground_state": ["The learned potential PET-MAD, first guess at the structure, which DFT may not use (12 atoms): 11 s on 4 vCPUs (Intel Xeon).", "r²SCAN single point, 10 runs (12 atoms): from 13 s (135 k-points, light settings) to 50 s (135 k-points, spin-polarised, light settings) on 4 vCPUs (AMD EPYC), summing to 5.1 min.", "r²SCAN single point (12 atoms, 320 k-points): 13 s on 16 vCPUs (AMD EPYC).", "r²SCAN relaxation (12 atoms, 144 k-points, 5 steps): 12 s on 16 vCPUs (AMD EPYC).", "r²SCAN single point with band energies (12 atoms, 160 k-points, bands at 162 k-points): 26 s on 16 vCPUs (AMD EPYC).", "Together these used 35 vCPU-minutes."]}}